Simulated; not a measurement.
{"formula": "PtSnS4", "space_group": "C2/m", "property": "lattice thermal conductivity", "of": {"temperature_K": 600}, "method": {"name": "the phonons' Boltzmann equation with three-phonon, four-phonon and isotope scattering, and wave-like tunnelling between branches, on forces from r²SCAN+rVV10", "program": "The DFT code, phono3py 4.13 and FourPhonon 1.3, with our own scripts for the force constants", "known_error": "In our test of r²SCAN+rVV10 near 300 K on 14 crystals of layers or chains, and none of molecules, it was typically a factor of 1.4 from the measured value, and mostly too high."}, "notes": ["The conductivity is a mean over directions, for the perfect lattice as it is at 0 K, whether or not that survives to this temperature.", "The force constants were fitted to the forces in 244 randomly displaced supercells, with Born charges found by perturbation theory with r²SCAN.", "Across weak bonds the value is the least sure: in three layered crystals, other random supercells moved it by 11 to 24%, and the ratio of the best direction to the worst by up to 37%.", "The strongest bonds set the cubic forces' share, which says little of a loosely held atom.", "The carriers' medians are weighted by the heat that each mode carries, and that of the free path needn't be the product of the other two. These medians follow whichever modes still carry the heat, so more scattering can raise them.", "The carriers' speed along a direction is only its part that way, and the figures that name no direction are of the mean.", "Branches are counted from the lowest at each wavevector.", "The phonons' mesh has 2,090 wavevectors, and a listed mode's share of the heat is that of all its equivalent wavevectors together. The modes nearest Γ also stand for the longer waves that the mesh misses, so their shares, and those of the lowest frequencies, depend on the mesh.", "Tunnelling between branches is in the conductivity, and is left out of the shares of the heat and of the medians.", "The grains' walls are taken to scatter every phonon. The values by axis within one grain include tunnelling.", "The crystal is taken as perfectly ordered, and any mixing of its elements on one kind of site, as in a solid solution, would usually lower the conductivity, and greatly if their masses differ widely.", "An element's sites are numbered in the order in which the structure lists them.", "Wavevectors q are in the reciprocal axes of the conventional cell.", "The values leave out spin–orbit coupling.", "The remaining notes are on the crystal's structure and ground state.", "The gap in r²SCAN+rVV10 is typically 20 to 30% too narrow, by our tests."], "structure": {"cell": {"a": 11.412, "b": 3.605, "c": 6.221, "beta": 100.86}, "sites": [["Pt", "2a", 0, 0, 0], ["Sn", "2d", 0, 0.5, 0.5], ["S", "4i", 0.1247, 0, 0.3552], ["S", "4i", 0.3841, 0, 0.1063]], "relaxed_in": "r²SCAN+rVV10", "starting_structure": "a calculated one from the Alexandria database"}, "values": {"conductivity_W_per_m_K": 13, "conductivity_by_axis_W_per_m_K": {"a": 1.8, "b": 21, "c": 17}, "principal_conductivities_W_per_m_K": [1.2, 17, 21], "isotopically_pure_conductivity_W_per_m_K": 13, "conductivity_in_100_nm_grains_W_per_m_K": 7.6, "conductivity_by_axis_within_one_100_nm_grain_W_per_m_K": {"a": 0.96, "b": 12, "c": 9.8}, "frequency_below_which_heat_is_carried_in_100_nm_grains_cm-1": {"50%": 81, "90%": 137}, "percent_of_heat_by_the_lowest_three_branches_in_100_nm_grains": 67, "lattice_thermal_diffusivity_mm2_per_s": 6.7, "isochoric_heat_capacity_MJ_per_m3_K": 1.92, "heat_carriers": {"median_free_path_nm": 58, "median_speed_km_per_s": 3.1, "median_lifetime_ps": 15, "percent_of_heat_capacity_that_carries_half_the_heat": 2.1}, "heat_carriers_along_the_best_direction": {"median_speed_km_per_s": 2.9, "median_lifetime_ps": 15, "percent_of_heat_capacity_that_carries_half_the_heat": 1.4}, "heat_carriers_along_the_worst_direction": {"median_speed_km_per_s": 1.4, "median_lifetime_ps": 47, "percent_of_heat_capacity_that_carries_half_the_heat": 0.14}, "frequency_below_which_heat_is_carried_cm-1": {"50%": 68, "90%": 125}, "percent_of_heat_by_frequency_cm-1": {"0 to 40": 28, "40 to 60": 18, "60 to 80": 15, "80 to 100": 14, "100 to 120": 13, "120 to 140": 7, "140 to 160": 3, "over 160": 2}, "percent_of_heat_by_branch": {"1": 10, "2": 24, "3": 41, "4": 14, "5": 8, "6": 1, "7 to 18": 2}, "modes_that_carry_the_most_heat": [{"branch": 3, "at": "q = (1/5, 1/19, 0)", "equivalent_wavevectors": 4, "frequency_cm-1": 28, "speed_km_per_s": 4.9, "lifetime_ps": 96, "percent_of_heat": 2.1}, {"branch": 3, "at": "q = (0, 1/19, 0)", "equivalent_wavevectors": 2, "frequency_cm-1": 26, "speed_km_per_s": 5.3, "lifetime_ps": 150, "percent_of_heat": 2.0}, {"branch": 3, "at": "q = (0, 0, 1/11)", "equivalent_wavevectors": 2, "frequency_cm-1": 26, "speed_km_per_s": 5.3, "lifetime_ps": 140, "percent_of_heat": 1.8}, {"branch": 3, "at": "q = (1/5, 0, −1/11)", "equivalent_wavevectors": 2, "frequency_cm-1": 27, "speed_km_per_s": 5.0, "lifetime_ps": 110, "percent_of_heat": 1.4}, {"branch": 2, "at": "q = (0, 1/19, 1/11)", "equivalent_wavevectors": 4, "frequency_cm-1": 23, "speed_km_per_s": 3.3, "lifetime_ps": 120, "percent_of_heat": 1.1}, {"branch": 3, "at": "q = (0, 1/19, 1/11)", "equivalent_wavevectors": 4, "frequency_cm-1": 36, "speed_km_per_s": 5.2, "lifetime_ps": 50, "percent_of_heat": 1.1}, {"branch": 3, "at": "q = (1/5, 1/19, −1/11)", "equivalent_wavevectors": 4, "frequency_cm-1": 37, "speed_km_per_s": 5.0, "lifetime_ps": 45, "percent_of_heat": 1.0}, {"branch": 2, "at": "q = (1/5, 1/19, −1/11)", "equivalent_wavevectors": 4, "frequency_cm-1": 24, "speed_km_per_s": 3.2, "lifetime_ps": 100, "percent_of_heat": 0.8}], "heat_capacity_weighted_anharmonic_linewidth_percent_of_frequency": 1.5, "cubic_forces_at_classical_thermal_displacements_percent_of_harmonic": 20, "four_phonon_percent_of_heat_carrying_phonons_scattering": 9, "tunnelling_percent_of_conductivity": 1}, "ground_state": {"method": "r²SCAN+rVV10", "program": "dft", "energy_above_hull_meV_per_atom": 3, "magnetic_order": "none"}, "notes_on_the_results": {"notes": ["The direction of the lowest principal value lies along the normal to b and c.", "The conductivity would be 13% higher without four-phonon scattering, and 9% lower in the relaxation-time approximation.", "Our own correction for the longest sound waves, which phono3py's mesh samples poorly, gives 7% of the conductivity.", "By the fitted force constants, the lowest optical mode at Γ is 105 cm⁻¹, moving the atoms mostly along a, with 52% of its kinetic energy on Sn, 32% on Pt and 16% on S; and the lowest mode of the waves that double the cell, at the zone-boundary point q = (1, 0, 0), is 27 cm⁻¹, moving the atoms mostly along c, with 45% of its kinetic energy on Pt, 27% on S (15% on S2 and 13% on S1) and 27% on Sn. Under 40 cm⁻¹ the fit can be off by tens of cm⁻¹, and can hide a weak instability. A mode can be low because its atoms are heavy, so these shares needn't show which atom is held most loosely.", "A separate calculation of its harmonic spectrum, by frozen waves, found no imaginary mode at its own wavevectors."]}, "run_times": {"this_property": ["Drawing of randomly displaced supercells: 1 s on 4 vCPUs (AMD EPYC).", "r²SCAN+rVV10 single point, 114 runs: from 10 s (18 atoms, 18 k-points) to 25 s (30 atoms, 9 k-points) on 4 vCPUs (AMD EPYC), summing to 30 min.", "r²SCAN+rVV10 single point, 134 runs: from 6 s (24 atoms, 18 k-points) to 15 s (30 atoms, 32 k-points) on 16 vCPUs (AMD EPYC), summing to 19 min.", "r²SCAN DFPT permittivity and Born charges with their ground state (6 atoms, 128 k-points, further k-points of its own for the field's response): 19 s on 16 vCPUs (AMD EPYC).", "phono3py and FourPhonon, phonon Boltzmann transport with three-phonon scattering and randomly sampled four-phonon processes, after a fit of force constants to given forces (6 atoms, 2,090 three-phonon q-points): 5.3 min on 16 vCPUs (AMD EPYC).", "Together these used 8.5 vCPU-hours."]}}